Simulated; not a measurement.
{"formula": "BaMg(CO3)2", "space_group": "R-3", "property": "point defect", "of": {"defect": "La on Ba's site"}, "method": {"name": "r²SCAN supercell at one k-point, searched from several starting structures in PBEsol, corrected for its size, and set against HSE06's band edges", "program": "VASP 6.6.1, with our DFT code for the band edges and the permittivity, and pydefect 0.10.1 for the correction"}, "notes": ["Charges from +1 to −3 were calculated, in a supercell of 60 atoms whose images lie 9.5 Å apart. There, at one mean-value k-point, away from Γ, VASP relaxed 19 defect structures with PBEsol, and then, with r²SCAN, the best at each charge that the defect held. A relaxation stops, often at its first step in the second functional, once it is predicted to gain under 4 meV more in the first or 8 meV in the second, and that gain is counted. One that runs out of steps may have up to 50 meV left. The size correction (after Kumagai and Oba) uses a static permittivity of 9.2 to 12.8 by axis.", "The remaining notes are on the crystal's structure and ground state.", "The gap in r²SCAN is typically 20 to 30% too narrow, by our tests."], "caution": "Some of these results are doubtful; see the notes after them.", "structure": {"cell": {"a": 5.031, "c": 16.669}, "sites": [["Ba", "3a", 0, 0, 0], ["Mg", "3b", 0, 0, 0.5], ["C", "6c", 0, 0, 0.2395], ["O", "18f", 0.0408, 0.4908, 0.9083]], "relaxed_in": "r²SCAN", "starting_structure": "a calculated one from the Alexandria database"}, "values": {"stable_charges": null, "transition_levels": null}, "ground_state": {"method": "r²SCAN", "program": "our DFT code", "energy_above_hull_meV_per_atom": 2, "magnetic_order": "none"}, "notes_on_the_results": {"notes": ["The band edges are HSE06's, by our DFT code, 6.3 eV apart. Aligned by the mean electrostatic potential, HSE06's valence-band top lies 0.90 eV below r²SCAN's, and its conduction-band bottom 0.45 eV above r²SCAN's, whose gap is 4.90 eV with the supercell's settings. Unless it is said below, a deep level stays put while those edges move, so its depth changes by that edge's shift.", "The defect's levels aren't settled, since at a charge of −3 the whole cell rearranged. Started from the same rearrangement, the perfect supercell gains nothing that matters in PBEsol, so the rearrangement is the defect's own, and reaches too far for this cell.", "The study goes on without counting those runs of the defect, so none of the numbers below is settled. As the Fermi level rises through the gap, the defect's charge goes from +1 to −1, then −2, then −3. (+1/−1) lies 4.77 eV above the valence-band top and 1.49 eV below the conduction-band bottom. It takes more than one electron at once, but there the charge 0 lies 0.06 eV higher, so near that a negative U isn't shown. (−1/−2) lies 5.61 eV above the valence-band top and 0.65 eV below the conduction-band bottom. (−2/−3) lies 5.65 eV above the valence-band top and 0.61 eV below the conduction-band bottom. A missing state could only deepen the donor level.", "At a charge of +1, it has 11 O at 2.57 to 3.25 Å and 6 C at 3.15 to 3.33 Å, where Ba had 12 O at 2.82 to 3.08 Å and 6 C at 3.30 Å (of which 1 O is now 3.32 Å away). At a charge of −1, it has 9 O at 2.53 to 2.96 Å and 4 C at 2.77 to 3.06 Å, where Ba had 12 O at 2.82 to 3.08 Å and 6 C at 3.30 Å (of which 3 C are now 3.51 to 3.63 Å away and 3 O are now 3.48 to 3.66 Å away), and lies 0.6 Å off the site. At a charge of −2, with one unpaired electron and 56% of the atoms' spin on one C, it has 8 O at 2.43 to 2.96 Å and 4 C at 2.72 to 3.13 Å, where Ba had 12 O at 2.82 to 3.08 Å and 6 C at 3.30 Å (of which 3 C are now 3.54 to 3.75 Å away and 4 O are now 3.13 to 3.73 Å away), and lies 0.7 Å off the site. At a charge of −3, it has 8 O at 2.32 to 3.18 Å and 4 C at 2.73 to 3.28 Å, where Ba had 12 O at 2.82 to 3.08 Å and 6 C at 3.30 Å (of which 3 C are now 3.51 to 3.82 Å away and 4 O are now 3.28 to 3.80 Å away), and lies 0.8 Å off the site.", "Formation energy, not settled: 0.69 eV with the Fermi level in mid-gap (−2.44 eV at the valence-band top and −0.41 eV at the conduction-band bottom), under the conditions of growth that favour the defect most, with chemical potentials, counted from the elements at 0 K, of −5.97 eV for La and −4.78 eV for Ba, in equilibrium with elemental C, solid BaCO₃ from the Materials Project, solid La₂(CO₃)₃ from our own calculations and solid La₂O₂(CO₃) from the Materials Project. Where the energy is below zero, the defect would form until it had moved the Fermi level. These energies put the crystal 2 meV per atom above its competing phases of other formulas, which is within the functional's error, so it is taken as level with them, which narrows the chemical potentials' range or fixes them.", "At a charge of −1 the defect can capture a hole from the valence-band top, which frees 4.71 eV. Its luminescence isn't settled, since its levels aren't, so these numbers are only for information. The atoms then move, by 4.2 amu^½ Å in mass-weighted distance, and give 1.85 eV to phonons, so the emission peaks at 2.86 eV. Of that relaxation, 0.53 eV is the correction for the cell's size, mostly for the ions' polarisation beyond it. The motion and its forces are only those within the cell. By the forces that set off that motion, the phonons' mean energy is 101 meV, and so the Huang–Rhys factor is 18. That makes the band 1.02 eV wide at half its height in the cold, and 1.04 eV at 300 K. The two states' parabolas cross 1.1 eV up, which is the classical barrier to capture without light. Any error in HSE06's gap passes into these energies. This capture is at the level (0/−1), 4.71 eV above the valence-band top and 1.54 eV below the conduction-band bottom. That isn't among the levels above, since the state at a charge of 0 misses being stable by 0.06 eV where it comes nearest. In that state, with one unpaired electron and 59% of the atoms' spin on one C and one La, it has 9 O at 2.55 to 2.80 Å and 6 C at 3.09 to 3.49 Å, where Ba had 12 O at 2.82 to 3.08 Å and 6 C at 3.30 Å (of which 3 O are now 3.38 to 3.52 Å away), and lies 0.4 Å off the site.", "At a charge of −3 at least one starting structure didn't settle, or rearranged the whole cell, and is left out. Where La has a partly filled d or f shell, its levels are less sure, since r²SCAN misplaces such a shell.", "These further numbers aren't settled. Another state at a charge of −3 isn't counted, since the whole cell rearranged. If it is counted, then by r²SCAN's own states, at +1, 0, −1, −2 and −3, (−1/−3) lies 1.20 eV below the conduction-band bottom.", "This La has its usual valence at a charge of +1, so at −1, −2 and −3 the last electrons may be trapped on the host's atoms beside it. Only the nearest neighbours are listed, so longer bonds may be left out.", "Another form of this crystal is 1 meV per atom lower, so this one may be unstable to a distortion that this supercell can't hold."], "on_the_method": {"known_error": "Twenty donors' levels were 0.15 eV from measured ones on average, but the seven deeper than 0.1 eV were 0.4 off and the worst 1.4; formation energies were 0.5 eV off for Schottky and Frenkel pairs, nearly all in halides, and a like calculation of neutral oxygen vacancies was 0.8 eV off."}}, "run_times": {"this_property": ["Our DFT code, r²SCAN single point, 2 runs (10 atoms): 4 s (81 k-points) and 7 s (320 k-points) on 4 vCPUs (Intel Xeon).", "Our DFT code, HSE06 single point (10 atoms, 50 k-points): 8 s on 16 vCPUs (AMD EPYC).", "Our DFT code, r²SCAN single point with band energies (10 atoms, 196 k-points, bands at 4 k-points): 7 s on 4 vCPUs (Intel Xeon).", "Our DFT code, r²SCAN DFPT Γ-point phonons, permittivity and Born charges with their ground state (10 atoms, 81 k-points, further k-points of its own for the field's response): 10 s on 16 vCPUs (AMD EPYC).", "pydefect, finite-size charge corrections, 22 runs: 2 to 3 s each on 4 vCPUs (AMD EPYC), summing to 57 s.", "Its runs, timed or not, include those on the perfect crystal, and any on an element, but not those behind its hull of competing phases."]}}